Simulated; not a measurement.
{"film": "amorphous Ga₂O₃", "defect": "an oxygen vacancy", "method": "Plane-wave PAW DFT in VASP 6.6.1, with the potentials In_d, Ga_d_GW, Zn, O and H, at 450 eV, in a periodic amorphous cell of about 72 metal atoms, made self-consistent at the one k-point (¼, ¼, ¼). Each run begins with a rough one in PBEsol, which in a charged cell gives a BRMIX warning, as it starts from neutral atoms. Every run is a single point at a structure that r²SCAN relaxed in our DFT code, in a cell that a learned potential had quenched. A defect's structure is a minimum from a search about one site. It needn't be the lowest there, nor its charge the stable one. The cell has one defect for about 100 O, and a uniform background cancels any charge. Its O are matched to the perfect film's by the least movement, which also names any vacant site, and a distance from the defect is from the nearest of that site and its H. r²SCAN and LAK are meta-GGAs, and HSE06 is a screened hybrid. A shift is a core electron's binding energy, as XPS sees it, less its element's mean in the perfect cell. An initial-state shift has no hole, and is that of the depth of r²SCAN's 1s level, for the metals too. A shift with the hole comes from the cost in total energy of taking an electron from one atom's O 1s, In 3d, Ga 2p or Zn 2p shell and out of the cell, while the valence electrons relax, without spin, and the atoms and the other core electrons are held. That cost less the 1s level's depth is set against its mean over eight O, or two atoms of that metal, drawn at random from the perfect cell, and the difference is added to the initial-state shift. A defect's cell is aligned with the perfect one on the levels of the half of the atoms that lie furthest from the defect. The atoms described are any hydroxyl's O, the nearest metal to any H on metal and, where electrons are trapped, the nearby metal or pair of metals whose spheres gain most s electrons in r²SCAN. Beside an H, those must also match the metals that hold the electrons in our DFT code. If that leaves no O or no metal, the most changed one is added, which is that within 4 Å whose 1s level the defect moves most, up or down. In, Ga and Zn count as bonded to O within 2.65, 2.35 and 2.5 Å, and to H within 2.45, 2.2 and 2.25, and H to O within 1.3.", "film's_making": "The film is modelled by 8 cubic, periodic and stoichiometric cells of 180 atoms, with no surface and no hydrogen of their own. A learned potential cooled each from a melt, at 10 K/ps from 1,900 to 700 K, at no pressure. r²SCAN relaxed the cells to zero pressure, though a cube keeps a shear stress of about 1 GPa, and aged them: it put a vacancy (neutral, and +2) or a proton at each O, or a hydride beside each metal atom, relaxed, undid that and relaxed again, and kept any form that was over 0.04 eV lower with no O–O or metal–metal bond. A wider search can still find lower ones. A sputtered or ALD film isn't made so, and its structure may differ.", "known_errors": "An initial-state shift can have the wrong sign beside a defect: in our first 450 or so defects, r²SCAN's hole added 0.4 to 1.0 eV at a hydroxyl, and took 0.3 to 1.0 eV from a metal with trapped electrons, 0.2 ± 0.1 from a hydride's metal and 0.1 ± 0.2 from an O beside a vacancy. Beside a charged defect that was alone, with no free carriers, the shifts would be roughly 0.2 eV higher for each positive charge and lower for each negative one, which can be 100% of them, and that isn't added. The few drawn atoms leave the zero of the shifts with a hole unsure by about 0.04 eV, or 8% of a shift of 0.5 eV. In five defects' cells, a cutoff of 600 eV or four k-points moved r²SCAN's shifts by at most 0.01 eV, or 2% of their mean size. Between gases, such shifts were within about 5% of those of PySCF with all electrons, though each metal had only two or three gases. No larger cell was tried, and no second code has repeated a film.", "lab_check": "Against hydroxyls' measured O 1s shifts in eight crystalline hydroxides and oxyhydroxides, r²SCAN's were 14% (0.16 eV) off on average, mostly too small, which passes our bar of 25%. LAK's and HSE06's were 12% off. In amorphous InGaZnO₄, ZnGa₂O₄ and ZnAl₂O₄, seven separations of O 1s from a metal's line, less the same in that metal's own oxide, were 92% (0.23 eV) off in r²SCAN, which misses that bar, though the sources themselves scatter by 0.1 to 0.3 eV. The shifts of metal–metal bonds in GaSe and InSe had the right sign and were 33% too small, but are too few for a test. No shift at a vacancy or a hydride was checked.", "series": "XPS shifts: oxygen vacancies in amorphous Ga₂O₃", "cell": {"name": "cell 2, site 148", "atoms_with_no_defect": "Ga72 O108", "side_Å": 12.88, "film's_density_g/cm³": 5.26}, "charge": "+2", "metals_about_the_vacant_site_in_the_perfect_film": "Ga3", "atoms_within_4_Å_of_the_defect_or_described_below,_by_their_numbers_in_this_cell,_xyz_in_Å": "the vacant site: 0.00 0.00 0.00; Ga 20: 1.87 0.15 -1.26; Ga 19: -0.31 2.40 0.10; O 150: 1.41 1.91 -0.72; O 105: -1.96 1.46 0.44; O 157: 1.42 -1.80 -1.20; Ga 39: -0.35 -0.98 2.50; O 148: 1.24 -1.53 2.01; O 73: -0.71 0.78 2.68; O 93: 0.74 0.11 -2.80; O 143: -0.94 2.15 -1.83; O 131: -2.04 -1.32 1.81; Ga 14: 0.09 -1.74 -2.49; O 109: 3.29 -0.13 -0.13; Ga 58: -2.81 0.47 1.76; Ga 35: -2.71 1.88 -1.19; Ga 24: 3.02 -0.54 1.69; O 124: 0.28 3.08 1.69; O 95: 2.21 1.04 2.55; O 144: -1.69 -2.12 -2.32; Ga 0: 0.76 2.04 3.11; Ga 2: -2.41 -2.95 -0.80; O 113: -1.18 -3.71 0.32; Ga 23: 0.00 1.93 -3.46", "atoms": [{"line": "O 1s of atom 150", "is": "the most changed O within 4 Å", "neighbours_(and_how_many_O_each_metal_has)": "Ga at 1.90 Å (4 O), Ga at 1.91 Å (4 O), Ga at 1.96 Å (5 O)", "from_the_defect_Å": 2.48, "in_the_perfect_film": "Ga at 1.83 Å (4 O), Ga at 1.90 Å (5 O), Ga at 1.99 Å (5 O)", "moved_from_there_Å": 0.15, "initial-state_shift_in_r²SCAN_eV": 0.64, "of_which_the_change_from_the_perfect_film_eV": 0.94, "shift_with_the_hole_eV": {"r²SCAN": 0.53, "LAK": 0.54, "HSE06": 0.56}}, {"line": "Ga 2p of atom 20", "is": "the most changed metal within 4 Å", "neighbours": "O at 1.84, 1.90, 1.91 and 2.00 Å; nearest metal Ga at 2.88 Å", "from_the_defect_Å": 2.26, "in_the_perfect_film": "O at 1.87, 1.90, 1.91, 2.00 and 2.01 Å; nearest metal Ga at 2.77 Å", "moved_from_there_Å": 0.37, "initial-state_shift_in_r²SCAN_eV": 1.2, "of_which_the_change_from_the_perfect_film_eV": 1.01, "shift_with_the_hole_eV": {"r²SCAN": 1.11, "LAK": 1.13, "HSE06": 1.2}}], "other_atoms_within_4_Å": {"columns": "the atom (and its neighbours), its distance from the defect in Å, its initial-state shift in r²SCAN, and the change in that from the perfect film, in eV", "rows": ["Ga 19 (5 O) 2.42 0.20 0.13", "O 105 (Ga3) 2.48 0.49 0.27", "O 157 (Ga3) 2.59 0.85 0.51", "Ga 39 (4 O, was 5 O) 2.71 0.79 0.87", "O 148 (Ga3) 2.82 0.55 0.71", "O 73 (Ga4, was Ga3) 2.88 0.13 0.77", "O 93 (Ga4) 2.90 0.86 0.26", "O 143 (Ga4) 2.97 0.41 -0.39", "O 131 (Ga3) 3.03 0.58 0.75", "Ga 14 (4 O) 3.04 0.77 0.25", "O 109 (Ga3) 3.29 0.30 0.16", "Ga 58 (5 O, was 4 O) 3.35 0.23 0.39", "Ga 35 (4 O) 3.50 0.37 0.01", "Ga 24 (5 O) 3.50 0.01 0.18", "O 124 (Ga3) 3.52 -0.45 -0.58", "O 95 (Ga3) 3.53 0.09 0.07", "O 144 (Ga3) 3.57 0.98 0.13", "Ga 0 (5 O) 3.80 -0.15 -0.03", "Ga 2 (4 O) 3.89 0.30 -0.04", "O 113 (Ga3) 3.90 -0.30 -0.41", "Ga 23 (5 O) 3.96 0.77 -0.15"]}, "initial-state_shifts_in_r²SCAN_of_the_cell's_107_O": {"mean_change_from_the_perfect_film_of_the_13_within_4_Å_eV": 0.25, "greatest_eV": {"here": 1.52, "at_the_same_sites_in_the_perfect_film": 0.86}, "number_over_+0.8_eV": {"here": 5, "at_the_same_sites_in_the_perfect_film": 2}}, "rough_addition_to_the_shifts_beside_the_defect_if_it_were_alone,_with_no_background_or_free_carriers,_as_a_point_charge_in_the_film's_calculated_static_permittivity_eV": 0.47, "mean_seconds_for_one_hole_on_16_vCPUs,_with_the_last_two_starting_from_r²SCAN's_orbitals": {"the start in PBEsol": 306, "r²SCAN": 368, "LAK": 378, "HSE06": 2672}, "run_times": ["r²SCAN ground state, with core levels and field gradients, in VASP, 2 runs (179 to 180 atoms): 594 to 721 s each on 16 vCPUs (AMD EPYC, Intel Xeon).", "single points with a core hole in r²SCAN, then LAK, then HSE06, in VASP, 2 runs (179 atoms): 3,447 to 4,009 s each on 16 vCPUs (AMD EPYC, Intel Xeon).", "LAK ground state, with core levels and field gradients, in VASP (179 atoms): 698 s on 16 vCPUs (Intel Xeon).", "HSE06 ground state, with core levels and field gradients, in VASP (179 atoms): 1,915 s on 16 vCPUs (AMD EPYC)."]}